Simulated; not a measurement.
{"series": "infrared bands: dissociative adsorption, as the crystal changes (reaction: AsH₃(g) → AsH₂* + H*; face: (110); cover of the other sites: H; site: two bonded surface atoms)", "what_changes": "the crystal", "about": "These values are gathered from the members' own records, and the series may have further members that aren't given here. A pair of members is compared in the methods that have both. The methods disagree on it if two put it in opposite orders, each by more than any stated margin, and it's otherwise too close to tell if one is within that margin. Signs are counted likewise. A percentage is null where the mean size is within the margin. Agreement between methods doesn't show that they're right.", "quantities": [{"quantity": "the harmonic wavenumber of the mean M–H stretch of MH₂, after the step, in cm⁻¹", "methods_and_checks": ["Plane-wave PAW DFT on slabs in VASP 6.6.1, with each method's force constants at its own minimum, for the atoms around the named group alone. In the quantity's name, M stands for an added group's central atom, A for one of the face's own atoms other than C, N, O or a chalcogen, and Hal for a halogen. A mean is over r²SCAN+rVV10's modes of that motion, by our code's assignment, whatever their phase or intensity, so neither it nor a highest mode need be where a member's band peaks. The other methods' modes are matched to those. Anharmonicity, which these values lack, lowers a stretch of H by about 4%, or more if it's hydrogen-bonded. Against 31 measured bands of groups on semiconductors, r²SCAN+rVV10's wavenumbers (with anharmonicity for stretches of H, and otherwise harmonic) are a median 0.6% off, or 12 cm⁻¹, with 12 too high. 30 are within 6%, and the worst is 7% off. Of 23 differences of 20 cm⁻¹ or more between like bands, 23 have the right sign, and their median error is 30%. That passed our marks, which were a median of 2.5%, nine in ten within 6%, four signs in five, and differences to 50%."], "members": [{"member": "Ge, at two bonded surface atoms (bare Ge and bare Ge)", "note": "Here it's the mean As–H stretch of AsH₂ on Ge.", "r²SCAN+rVV10": 2176.0, "rev-vdW-DF2": 2091.0, "PBEsol": 2095.0}, {"member": "Si, at two bonded surface atoms (bare Si and bare Si)", "note": "Here it's the mean As–H stretch of AsH₂ on Si.", "r²SCAN+rVV10": 2187.0, "rev-vdW-DF2": 2104.0, "PBEsol": 2106.0}], "agreement": {"margin": 10.0, "all methods": {"on_each_member's_sign": {"agree": 2, "disagree": 0}, "on_each_pair's_order": {"agree": 1, "disagree": 0}}, "rev-vdW-DF2 against r²SCAN+rVV10": {"on_each_member's_sign": {"agree": 2, "disagree": 0}, "on_each_pair's_order": {"agree": 1, "disagree": 0}, "mean_difference": -84.0, "mean_absolute_difference_as_percent_of_the_mean_size": 3.9, "mean_absolute_difference_in_changes_between_members_as_percent_of_their_mean_size": 18.2}, "PBEsol against r²SCAN+rVV10": {"on_each_member's_sign": {"agree": 2, "disagree": 0}, "on_each_pair's_order": {"agree": 1, "disagree": 0}, "mean_difference": -81.0, "mean_absolute_difference_as_percent_of_the_mean_size": 3.7, "mean_absolute_difference_in_changes_between_members_as_percent_of_their_mean_size": 0.0}}}, {"quantity": "the harmonic wavenumber of the mean scissor of MH₂, after the step, in cm⁻¹", "methods_and_checks": ["Plane-wave PAW DFT on slabs in VASP 6.6.1, with each method's force constants at its own minimum, for the atoms around the named group alone. In the quantity's name, M stands for an added group's central atom, A for one of the face's own atoms other than C, N, O or a chalcogen, and Hal for a halogen. A mean is over r²SCAN+rVV10's modes of that motion, by our code's assignment, whatever their phase or intensity, so neither it nor a highest mode need be where a member's band peaks. The other methods' modes are matched to those. Anharmonicity, which these values lack, lowers a stretch of H by about 4%, or more if it's hydrogen-bonded. Against 31 measured bands of groups on semiconductors, r²SCAN+rVV10's wavenumbers (with anharmonicity for stretches of H, and otherwise harmonic) are a median 0.6% off, or 12 cm⁻¹, with 12 too high. 30 are within 6%, and the worst is 7% off. Of 23 differences of 20 cm⁻¹ or more between like bands, 23 have the right sign, and their median error is 30%. That passed our marks, which were a median of 2.5%, nine in ten within 6%, four signs in five, and differences to 50%."], "members": [{"member": "Ge, at two bonded surface atoms (bare Ge and bare Ge)", "note": "Here it's the mean scissor of AsH₂ on Ge.", "r²SCAN+rVV10": 975.0, "rev-vdW-DF2": 941.0, "PBEsol": 916.0}, {"member": "Si, at two bonded surface atoms (bare Si and bare Si)", "note": "Here it's the mean scissor of AsH₂ on Si.", "r²SCAN+rVV10": 972.0, "rev-vdW-DF2": 941.0, "PBEsol": 917.0}], "agreement": {"margin": 10.0, "all methods": {"on_each_member's_sign": {"agree": 2, "disagree": 0}, "on_each_pair's_order": {"agree": 0, "disagree": 0, "too_close_to_tell": 1}}, "rev-vdW-DF2 against r²SCAN+rVV10": {"on_each_member's_sign": {"agree": 2, "disagree": 0}, "on_each_pair's_order": {"agree": 0, "disagree": 0, "too_close_to_tell": 1}, "mean_difference": -32.5, "mean_absolute_difference_as_percent_of_the_mean_size": 3.3, "mean_absolute_difference_in_changes_between_members_as_percent_of_their_mean_size": null}, "PBEsol against r²SCAN+rVV10": {"on_each_member's_sign": {"agree": 2, "disagree": 0}, "on_each_pair's_order": {"agree": 0, "disagree": 0, "too_close_to_tell": 1}, "mean_difference": -57.0, "mean_absolute_difference_as_percent_of_the_mean_size": 5.9, "mean_absolute_difference_in_changes_between_members_as_percent_of_their_mean_size": null}}}]}